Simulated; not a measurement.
{"formula": "SrVO2(PO4)", "space_group": "P2_1/c", "property": "lattice thermal conductivity", "of": {"temperature_K": 300}, "method": {"name": "the phonons' Boltzmann equation with three-phonon, four-phonon and isotope scattering, and wave-like tunnelling between branches, on forces from r²SCAN", "program": "The DFT code, phono3py 4.13 and FourPhonon 1.3, with our own scripts for the force constants", "known_error": "In our test of r²SCAN near 300 K on 44 crystals that are bonded in three dimensions, it lay typically 13% above single crystals' measured values and 50% above polycrystals', and one in ten was off by a factor of 2."}, "notes": ["The conductivity is a mean over directions, for the perfect lattice as it is at 0 K, whether or not that survives to this temperature.", "The force constants were fitted to the forces in 70 randomly displaced supercells, with Born charges found by perturbation theory with r²SCAN.", "The strongest bonds set the cubic forces' share, which says little of a loosely held atom.", "The carriers' medians are weighted by the heat that each mode carries, and that of the free path needn't be the product of the other two. These medians follow whichever modes still carry the heat, so more scattering can raise them.", "Branches are counted from the lowest at each wavevector.", "The phonons' mesh has 175 wavevectors, and a listed mode's share of the heat is that of all its equivalent wavevectors together. The modes nearest Γ also stand for the longer waves that the mesh misses, so their shares, and those of the lowest frequencies, depend on the mesh.", "Tunnelling between branches is in the conductivity, and is left out of the shares of the heat and of the medians.", "An element's sites are numbered in the order in which the structure lists them.", "Wavevectors q are in the reciprocal axes of the conventional cell.", "The remaining notes are on the crystal's structure and ground state.", "In our tests on thirteen oxides of pentavalent V, the gap in r²SCAN was from 13% narrower than the measured one to 30% wider, and more often wider."], "values": {"conductivity_W_per_m_K": 2.2, "conductivity_by_axis_W_per_m_K": {"a": 1.7, "b": 2.2, "c": 2.5}, "isotopically_pure_conductivity_W_per_m_K": 2.2, "conductivity_in_100_nm_grains_W_per_m_K": 1.8, "conductivity_by_axis_within_one_100_nm_grain_W_per_m_K": {"a": 1.4, "b": 1.9, "c": 2.0}, "frequency_below_which_heat_is_carried_in_100_nm_grains_cm-1": {"50%": 63, "90%": 195}, "percent_of_heat_by_the_lowest_three_branches_in_100_nm_grains": 58, "lattice_thermal_diffusivity_mm2_per_s": 0.97, "isochoric_heat_capacity_MJ_per_m3_K": 2.23, "heat_carriers": {"median_free_path_nm": 17, "median_speed_km_per_s": 2.6, "median_lifetime_ps": 5.4, "percent_of_heat_capacity_that_carries_half_the_heat": 0.79}, "frequency_below_which_heat_is_carried_cm-1": {"50%": 51, "90%": 171}, "percent_of_heat_by_frequency_cm-1": {"0 to 50": 47, "50 to 100": 31, "100 to 150": 10, "150 to 200": 4, "200 to 250": 1, "250 to 300": 2, "over 300": 5}, "percent_of_heat_by_branch": {"1": 25, "2": 24, "3": 18, "4": 4, "5": 4, "6": 1, "7 to 108": 25}, "modes_that_carry_the_most_heat": [{"branch": 3, "at": "q = (0, 0, 1/5)", "equivalent_wavevectors": 2, "frequency_cm-1": 49, "speed_km_per_s": 6.0, "lifetime_ps": 13, "percent_of_heat": 4.9}, {"branch": 2, "at": "q = (0, 0, 1/5)", "equivalent_wavevectors": 2, "frequency_cm-1": 27, "speed_km_per_s": 3.3, "lifetime_ps": 33, "percent_of_heat": 3.9}, {"branch": 3, "at": "q = (1/7, 0, 0)", "equivalent_wavevectors": 2, "frequency_cm-1": 42, "speed_km_per_s": 4.5, "lifetime_ps": 15, "percent_of_heat": 3.7}, {"branch": 2, "at": "q = (0, 1/5, 0)", "equivalent_wavevectors": 2, "frequency_cm-1": 23, "speed_km_per_s": 3.2, "lifetime_ps": 27, "percent_of_heat": 2.5}, {"branch": 3, "at": "q = (0, 1/5, 0)", "equivalent_wavevectors": 2, "frequency_cm-1": 45, "speed_km_per_s": 6.0, "lifetime_ps": 7.6, "percent_of_heat": 2.4}, {"branch": 1, "at": "q = (0, 1/5, 0)", "equivalent_wavevectors": 2, "frequency_cm-1": 20, "speed_km_per_s": 3.0, "lifetime_ps": 28, "percent_of_heat": 2.3}, {"branch": 2, "at": "q = (1/7, 1/5, 0)", "equivalent_wavevectors": 4, "frequency_cm-1": 36, "speed_km_per_s": 3.5, "lifetime_ps": 9.9, "percent_of_heat": 2.2}, {"branch": 1, "at": "q = (1/7, 1/5, 0)", "equivalent_wavevectors": 4, "frequency_cm-1": 32, "speed_km_per_s": 2.8, "lifetime_ps": 14, "percent_of_heat": 2.1}], "heat_capacity_weighted_anharmonic_linewidth_percent_of_frequency": 2.3, "cubic_forces_at_classical_thermal_displacements_percent_of_harmonic": 14, "four_phonon_percent_of_heat_carrying_phonons_scattering": 9, "tunnelling_percent_of_conductivity": 17}, "structure": {"cell": {"a": 5.492, "b": 9.799, "c": 8.493, "beta": 91.08}, "sites": [["Sr", "4e", 0.1468, 0.1875, 0.425], ["V", "4e", 0.338, 0.59, 0.4116], ["P", "4e", 0.3362, 0.608, 0.7851], ["O", "4e", 0.0819, 0.6349, 0.3293], ["O", "4e", 0.1185, 0.5781, 0.8851], ["O", "4e", 0.257, 0.6617, 0.6182], ["O", "4e", 0.3106, 0.0735, 0.9672], ["O", "4e", 0.4739, 0.0311, 0.2702], ["O", "4e", 0.4924, 0.2169, 0.6411]], "relaxed_in": "r²SCAN", "starting_structure": "a measured one from the Crystallography Open Database"}, "ground_state": {"method": "r²SCAN", "program": "dft", "energy_above_hull_meV_per_atom": 0, "magnetic_order": "none"}, "notes_on_the_results": {"notes": ["The conductivity would be 10% higher without four-phonon scattering, and unchanged in the relaxation-time approximation.", "Our own correction for the longest sound waves, which phono3py's mesh samples poorly, gives 14% of the conductivity.", "The grains' walls are taken to scatter every phonon. The conductivity in grains includes 0.37 W/(m K) of tunnelling, which was calculated again with the walls' scattering added to the modes' widths. The values by axis within one grain include tunnelling.", "Tunnelling isn't calculated again for the mean values without four-phonon scattering and with one isotope of each element, but is held at 0.37 W/(m K).", "By the fitted force constants, the lowest optical mode at Γ is 62 cm⁻¹, with 53% of its kinetic energy on Sr and 32% on O (11% on O1); and the lowest mode of the waves that double the cell, at q = (0, 1/2, 0), is 50 cm⁻¹, moving the atoms mostly along a, with 39% of its kinetic energy on Sr, 35% on O, 16% on V and 11% on P. A mode can be low because its atoms are heavy, so these shares needn't show which atom is held most loosely.", "A separate calculation of its harmonic spectrum, by frozen waves, found no imaginary mode at its own wavevectors."]}, "run_times": {"this_property": ["Drawing of randomly displaced supercells: 6 s on 4 vCPUs (AMD EPYC).", "r²SCAN single point, 74 runs: from 10 s (108 atoms, 4 k-points) to 46 s (180 atoms, 4 k-points) on 16 vCPUs, summing to 31 min.", "r²SCAN DFPT permittivity and Born charges with their ground state (36 atoms, 45 k-points, further k-points of its own for the field's response): 29 s on 16 vCPUs (AMD EPYC).", "phono3py and FourPhonon, phonon Boltzmann transport with three-phonon scattering and randomly sampled four-phonon processes, after a fit of force constants to given forces (36 atoms, 175 three-phonon q-points): 13 min on 16 vCPUs (AMD EPYC).", "Together these used 12 vCPU-hours."]}}